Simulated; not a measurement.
{"formula": "Sc4NS2", "space_group": "Cmmm", "property": "Bader charges", "method": {"name": "r²SCAN, with Bader's analysis of the density", "program": "our DFT code", "known_error": "In our tests on over 100 crystals, our DFT code's and VASP's mean charges of an element differed by 0.01 e in the median, and by about 0.3 e at most, in perchlorates, where our DFT code's match a calculation with all the electrons."}, "notes": ["Sites are numbered by element in the order of the structure's list, and are given only where an element's atoms differ by 0.05 e or more.", "A Bader charge is not an oxidation state: in a salt it's usually smaller, and in an alloy it also counts how the atoms share the space.", "Our own script averages the atoms' charges, and gives any maximum of the density on a bond between two like atoms of a non-metal or metalloid to those atoms.", "Electrons between the atoms, as in an electride, count as an atom's unless the density has a maximum there."], "structure": {"cell": {"a": 7.158, "b": 9.961, "c": 3.492}, "sites": [["Sc", "4g", 0.2849, 0, 0], ["Sc", "4j", 0, 0.2774, 0.5], ["N", "2c", 0.5, 0, 0.5], ["S", "4e", 0.25, 0.25, 0]], "relaxed_in": "r²SCAN", "starting_structure": "a calculated one from the Alexandria database"}, "values": {"mean_charges_e": {"Sc": 1.44, "N": -2.05, "S": -1.85}, "charges_of_unlike_sites_e": {"Sc1": 1.33, "Sc2": 1.54}, "mean_basin_volumes_Å3": {"Sc": 14.0, "N": 16.3, "S": 26.1}}, "ground_state": {"method": "r²SCAN", "program": "our DFT code", "energy_above_hull_meV_per_atom": 89, "magnetic_order": "none"}, "run_times": {"this_property": ["Our DFT code, r²SCAN single point with Bader charges (7 atoms, 686 k-points): 37 s on 4 vCPUs (Intel Xeon)."]}}